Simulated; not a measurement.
{"capacitor": "A film of wurtzite Ga₀.₆₇Sc₀.₃₃N (0001), 8 cation planes thick, at the polar bulk's lattice, between W-ended WN(0001) electrodes", "model": "It's a periodic stack at 0 K, which starts as one domain with abrupt, coherent interfaces, though the search may move their outermost anions. One slab of the electrode joins the film's top to the next image's bottom, which shorts the capacitor. The cell's area is 28.4 Å², each plane has 3 of the film's cations, and the electrodes are strained onto it. The alloy is one ordered arrangement, with the same composition in every layer, and its rarer cations in zigzag chains of neighbours across the film, so its gap can differ from a random alloy's. Unless a change is named, the film starts stoichiometric, in whole bilayers. Polarisation is counted from the flat, layered form's, so it points to the metal-polar face.", "method": "Plane-wave PAW DFT in VASP 6.6.1 at 520 eV, with 5 irreducible k-points, Gaussian smearing of 0.15 eV and no spin. For each face the learned potential PET-MAD proposed structures, from a basin-hopping search of the registry and the outermost atoms' places, at one orientation of the electrode. Where it found several low ones, they were ranked by three DFT steps each, in a film of 6 cation planes whose middle was held as in the bulk. The whole stack's atoms and its third cell vector were then relaxed in r²SCAN+rVV10, with PET-MAD proposing the steps. Every other method is a single point on that structure. A barrier is the distance from the Fermi level to the film's band edge, extrapolated to its outermost cations along the straight line of the electrostatic potential at its middle's atoms, whose slope is the field. In a polar (001) fluorite that line is fitted with a tail from each face, which falls to 31% a plane, so its field is the one that the middle would have without the faces' distortions. r²SCAN+rVV10's edges are those of a crystal that repeats the film's middle, on a Γ-centred mesh and without spin–orbit coupling. Each other method's edges are those, moved by its difference from r²SCAN+rVV10 in the bulk. r²SCAN+rVV10, PBEsol, LDA and RPBE, whose gaps are too small, are each self-consistent in the whole stack. The values with HSE06's edges keep r²SCAN+rVV10's potential and Fermi level in the stack. The polarisation is the Berry phase of the crystal that repeats the middle, and the displacement field adds the electrons' response to the film's field, by PBEsol's optical permittivity. A layer's offset is null where it lacks a fifth or more of the bulk's anions. A contact is a pair within 1.2 times the sum of its covalent radii, and isn't a bond where anions lie between two metals.", "known_errors": "These ideal interfaces miss our marks against measured ones, which are rough, oxidised and full of defects. Our 52 barriers with HSE06's edges are a mean of 0.6 eV (28%) off, counting three that we couldn't calculate as wholly wrong, and their changes between electrodes 0.47 eV (94%), with 71% of signs right. In GaN the Fermi level always came out too near the valence band, by up to 1.2 eV. In our own tests, HSE06 in the whole stack differed from its edges alone by a mean of 0.15 eV, and by up to 0.7 (25%). An electrode twice as thick moved two stacks' barriers by up to 0.07 eV (3%), and Quantum ESPRESSO matched VASP's PBEsol barriers to a mean of 0.01 eV (under 1%). The barriers' changes on switching also miss our mark. Eight are a mean of 0.7 eV (130%) from measured ones, which is worse than guessing no change. SrRuO₃'s screening length on BaTiO₃ is 2.1 and 3.4 times two measured ones. An electrode twice as thick moved two stacks' changes by 0.05 eV (14 and 10%). Faces of nearly the same energy can have very different barriers, and the search can miss a lower one. Between HfO₂, Hf₀.₅Zr₀.₅O₂ and ZrO₂ on one electrode, beyond the usual shift between those films, 30% of the barriers differed by over 0.25 eV (14% of their mean), and the worst by 2.5 eV, which can reverse the change on switching. So such a difference may come from the face that was found, and not from the film or electrode.", "doubts": ["Some of these results are doubtful; see the notes after them."], "the_film's_bulk": {"lattice": "stress-free", "atoms_in_its_cell": 12, "that_cell's_r²SCAN+rVV10_edges_A": [5.725, 5.725, 5.174], "angles_deg": [90.0, 90.0, 120.0], "gaps_eV": {"r²SCAN+rVV10": 3.49, "PBEsol": 3.05, "LDA": 3.09, "RPBE": 3.19, "HSE06": 4.32}, "the_polar_phase's_r²SCAN+rVV10_polarisation_across_the_film_uC_per_cm2": 114.9, "its_PBEsol_optical_permittivity": 6.32}, "the_electrodes": {"crystal": "NiAs-type WN", "face": "W-ended WN(0001)", "r²SCAN+rVV10_bulk_a_b_c_A": [2.826, 2.826, 5.783], "principal_strains_to_fit_the_film_percent": [1.3, 1.3], "atomic_planes": 9, "atoms_in_its_first_plane": {"W": 4}}, "on_switching": {"about": "The downward state is the upward one inverted. Each polarity has its own lowest interfaces, so these include any change in their bonding or registry, which a real electrode may not follow. The effective screening length is ε₀ times the barrier's change over the displacement field's, and is negative where that bonding outweighs the imperfect screening.", "either_electrode": {"electron_barrier_with_the_polarisation_pointing_away_less_towards_it_eV": {"RPBE": 0.0, "the_methods_agree_in_sign": "too close to tell", "PBEsol_on_a_finer_k-mesh": -0.01}}}, "polarised_upwards": {"outcome": "It stays polar, with 101% of the bulk's polarisation across its middle.", "between_the_outermost_cation_planes_A": 17.96, "barriers_at_the_bottom_and_top_eV": {"HSE06's edges on r²SCAN+rVV10's line-up": {"for_electrons": [1.4, 1.43], "for_holes": [2.88, 2.85]}, "r²SCAN+rVV10": {"for_electrons": [1.07, 1.1], "for_holes": [2.38, 2.35]}, "PBEsol": {"for_electrons": [0.88, 0.86], "for_holes": [2.13, 2.15]}, "LDA": {"for_electrons": [0.93, 0.91], "for_holes": [2.13, 2.15]}, "RPBE": {"for_electrons": [0.96, 0.96], "for_holes": [2.18, 2.18]}, "PBEsol_on_a_finer_k-mesh": {"for_electrons": [0.89, 0.89], "for_holes": [2.12, 2.12]}}, "upward_field_in_the_film_MV_per_cm": {"RPBE": 0.0}, "r²SCAN+rVV10_in_the_middle": {"upward_polarisation_of_its_structure_at_no_field_uC_per_cm2": 116.6, "upward_displacement_field_uC_per_cm2": 116.7, "strain_across_the_film_percent": 0.2}, "r²SCAN+rVV10_cation_planes_from_the_bottom": {"height_A": [0.0, 2.55, 5.12, 7.71, 10.3, 12.92, 15.57, 17.96], "cations'_offset_above_their_layer's_anions_A": [1.22, 0.59, 0.58, 0.58, 0.59, 0.61, 0.63, -1.42], "that_offset_in_the_bulk_A": [0.58, 0.58, 0.58, 0.58, 0.58, 0.58, 0.58, 0.58], "states_at_the_Fermi_level_per_eV_and_cation": [0.11, 0.018, 0.0026, 0.00047, 0.00029, 0.0022, 0.014, 0.083], "cations'_mean_Bader_charge_e": [1.02, 1.66, 1.7, 1.7, 1.7, 1.7, 1.3, 0.46]}, "r²SCAN+rVV10_interfaces": {"bottom": {"outermost_cations_to_the_electrode's_first_plane_A": 2.49, "that_plane's_buckling_A": 0.1, "outermost_non-metals'_heights_beyond_those_cations_A": {"N": [1.18, 1.23, 1.27]}, "contacts_from_the_film_to_the_electrode": [{"pair": "N–W", "per_nm2": 31.7, "shortest_and_mean_A": [2.03, 2.09]}, {"pair": "Ga–W", "per_nm2": 21.1, "shortest_and_mean_A": [2.64, 2.99]}, {"pair": "Sc–W", "per_nm2": 10.6, "shortest_and_mean_A": [3.0, 3.05]}], "this_face_has_reacted": "The electrode took 3 of the film's N in each cell, against 3 of its cations in a plane.", "Bader_charge_of_the_electrode's_nearer_half_e_per_nm2": 8.58, "outermost_non-metals'_mean_Bader_charges_e": {"N": -1.44}, "search": "PET-MAD relaxed 192 structures, and DFT tried 3. In J/m² over the chosen one they had 0.00, 0.22, 0.50 in r²SCAN+rVV10, roughly, and 0.00, 0.24, 0.32 on PET-MAD."}, "top": {"outermost_cations_to_the_electrode's_first_plane_A": 2.64, "that_plane's_buckling_A": 0.09, "outermost_non-metals'_heights_beyond_those_cations_A": {"N": [1.38, 1.44, 1.45]}, "contacts_from_the_film_to_the_electrode": [{"pair": "N–W", "per_nm2": 31.7, "shortest_and_mean_A": [2.03, 2.05]}, {"pair": "Ga–W", "per_nm2": 14.1, "shortest_and_mean_A": [2.6, 2.86]}, {"pair": "Sc–W", "per_nm2": 14.1, "shortest_and_mean_A": [2.95, 3.43]}], "the_film_is_reconstructed_here": "Its last bilayer has flipped over, with N outside its cations, and its outermost cations lie up to 1.3 Å from the bulk's sites.", "this_face_has_reacted": "The electrode took 3 of the film's N in each cell, against 3 of its cations in a plane.", "Bader_charge_of_the_electrode's_nearer_half_e_per_nm2": 9.15, "outermost_non-metals'_mean_Bader_charges_e": {"N": -1.34}, "search": "PET-MAD relaxed 192 structures, and DFT tried 4. In J/m² over the chosen one they had 0.00, 0.12, 0.27, 0.59 in r²SCAN+rVV10, roughly, and 0.00, 0.08, 0.20, 0.26 on PET-MAD."}}, "r²SCAN+rVV10_structure": {"formula": "N40Sc8Ga16W20", "cell_A": [[5.725, 0.0, 0.0], [-2.862, 4.958, 0.0], [-1.215, -1.084, 34.521]], "atoms_x_y_z_A": "N -0.10 4.36 -6.89; N 1.34 1.86 -6.88; N 4.20 1.87 -6.68; N 2.76 4.34 -6.66; W 1.43 0.27 -5.37; W 0.01 2.77 -5.37; W 4.10 0.18 -5.34; W 2.68 2.63 -5.34; N -0.11 1.05 -3.98; N -1.53 3.50 -3.95; N 1.33 3.52 -3.85; N 2.76 1.05 -3.78; W 1.31 0.19 -2.53; W -0.10 2.66 -2.52; W 4.18 0.21 -2.47; W 2.76 2.68 -2.43; N -0.10 1.06 -1.27; N -1.51 3.51 -1.23; N 1.31 3.51 -1.18; Ga 2.73 1.19 -0.25; Sc 2.84 4.51 0.07; Ga -0.09 3.76 0.18; N 2.97 1.92 1.71; N 0.11 3.24 1.99; N 5.67 0.05 2.15; Sc 2.01 0.15 2.51; Ga -0.97 1.74 2.52; Ga 1.94 3.30 2.62; N 4.68 1.81 4.48; N 1.84 3.22 4.53; N 2.01 0.06 4.64; Sc 5.67 0.05 5.04; Ga -0.01 3.31 5.14; Ga 2.88 1.73 5.19; N 0.07 3.23 7.08; N 2.94 1.81 7.12; N 5.62 0.04 7.18; Sc 1.95 0.04 7.64; Ga -0.95 1.72 7.74; Ga 1.90 3.33 7.74; N -1.02 1.79 9.69; N 1.84 3.25 9.70; N 2.00 0.04 9.74; Sc -0.02 0.05 10.27; Ga 2.86 1.70 10.31; Ga -0.01 3.33 10.32; N 2.92 1.75 12.26; N 0.03 3.29 12.28; N 5.68 0.06 12.39; Ga 1.91 3.32 12.83; Ga -0.97 1.73 12.91; Sc 1.95 0.05 13.01; N 1.85 3.25 14.73; N 4.68 1.77 14.89; N 1.94 0.01 15.21; Ga 0.07 3.26 15.53; Sc 5.56 0.01 15.58; Ga 2.85 1.80 15.62; Ga 1.53 2.68 17.58; Sc -0.67 4.69 17.88; Ga -0.19 0.77 18.40; N -1.24 3.30 19.34; N 1.57 3.29 19.40; N 3.00 0.78 19.40; W 3.03 4.10 20.57; W 4.41 1.64 20.58; W 1.57 1.62 20.58; W 0.15 4.10 20.66; N 0.12 0.79 21.89; N -1.30 3.27 21.97; N 1.56 3.27 22.07; N 2.98 0.79 22.08; W 3.07 4.16 23.44; W 4.53 1.66 23.45; W 1.45 1.55 23.46; W 0.01 4.02 23.50; N 2.98 2.44 24.77; N 1.54 4.92 24.78; N 0.12 2.43 24.99; N -1.32 4.93 25.00; W 2.86 4.03 26.30; W 4.31 1.54 26.30; W 0.23 4.16 26.33; W 1.66 1.68 26.33"}}, "notes_on_the_results": {"doubts": ["In this stack, the bottom face reacted in the search and isn't abrupt, as the electrode took 3 of the film's N in each cell, against 3 of its cations in a plane.", "In this stack, the top face reacted in the search and isn't abrupt, as the electrode took 3 of the film's N in each cell, against 3 of its cations in a plane."]}, "run_times": ["r²SCAN+rVV10 relaxation of the film's bulk crystal in VASP (12 atoms): 2,626 s on 32 vCPUs (AMD EPYC).", "r²SCAN+rVV10, PBEsol, LDA, RPBE, TASK band edges of the film's bulk crystal in VASP (12 atoms): 239 s on 32 vCPUs (AMD EPYC).", "HSE06 band edges of the film's bulk crystal in VASP (12 atoms): 3,749 s on 32 vCPUs (AMD EPYC).", "r²SCAN+rVV10 Berry phases and PBEsol optical permittivity of the film's bulk crystal in VASP (12 atoms): 886 s on 32 vCPUs (AMD EPYC).", "r²SCAN+rVV10 relaxation of an electrode's bulk crystal in VASP (4 atoms): 289 s on 16 vCPUs (Intel Xeon).", "search for an interface's structure with the learned potential PET-MAD, 2 runs (60 atoms): 308 to 329 s each on 32 vCPUs (AMD EPYC, Intel Xeon).", "first relaxation of a capacitor with the learned potential PET-MAD, 7 runs (72 to 84 atoms): 15 to 21 s each on 8 vCPUs (AMD EPYC).", "r²SCAN+rVV10 relaxation of a capacitor in VASP, with steps from PET-MAD, 8 runs (72 to 84 atoms): 1,131 to 4,098 s each on 32 vCPUs (AMD EPYC, Intel Xeon).", "r²SCAN+rVV10 single point of a capacitor in VASP, with Bader charges by critic2 (84 atoms): 513 s on 32 vCPUs (AMD EPYC).", "PBEsol, LDA, RPBE single points of a capacitor in VASP (84 atoms): 690 s on 32 vCPUs (Intel Xeon).", "PBEsol single point of a capacitor in VASP (84 atoms): 495 s on 32 vCPUs (AMD EPYC).", "r²SCAN+rVV10 single point of a capacitor with spin in VASP (84 atoms): 2,085 s on 32 vCPUs (AMD EPYC).", "r²SCAN+rVV10 band edges and Berry phase of a crystal that repeats the film's middle in VASP (12 atoms): 106 s on 32 vCPUs (Intel Xeon)."]}